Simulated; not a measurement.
{"formula": "Y3ONS2", "space_group": "C2/m", "property": "dielectric response", "method": {"name": "r²SCAN perturbation theory, at 0 K", "program": "dft", "known_error": "In our tests against measurements, in r²SCAN, electronic permittivities of main-group and closed-shell compounds were typically 4% too high (65 crystals), and static ones under 20 were 4% off (85, mostly measured at room temperature)."}, "notes": ["The indices and the reflectance, at normal incidence, hold well below the gap and above the vibrations, and the polarisability is by Clausius and Mossotti's relation. A single permittivity is a mean over directions, and the single index and the reflectance follow from the mean electronic permittivity. The principal indices are listed lowest first, and the birefringence is their spread.", "Tensors have x along a and y in the plane of a and b, and a Born tensor is that of the atom at its site's listed position, with a row for each direction of the field. An element's sites are numbered in the structure's order.", "The listed frequencies are harmonic, at Γ and transverse, with each degenerate set given once. Stability away from Γ wasn't calculated.", "The remaining notes are on the crystal's structure and ground state.", "The gap in r²SCAN is typically 20 to 30% too narrow, by our tests."], "caution": "Some of these results are doubtful; see the notes after them.", "structure": {"cell": {"a": 15.134, "b": 3.825, "c": 9.522, "beta": 99.54}, "sites": [["Y", "4i", 0.0524, 0, 0.2625], ["Y", "4i", 0.1967, 0, 0.672], ["Y", "4i", 0.3895, 0, 0.0555], ["O", "4i", 0.4599, 0, 0.8613], ["N", "4i", 0.0951, 0, 0.8055], ["S", "4i", 0.2152, 0, 0.1519], ["S", "4i", 0.3648, 0, 0.5302]], "relaxed_in": "r²SCAN", "starting_structure": "a calculated one, made by putting other elements into a structure from the Materials Project or the Crystallography Open Database and relaxing it with the learned potential PET-OMat"}, "values": {"static_permittivity": 14.0, "electronic_permittivity": 5.46, "ionic_permittivity": 8.58, "refractive_index": 2.34, "principal_refractive_indices": [2.312, 2.331, 2.37], "birefringence": 0.059, "reflectance_below_the_gap": 0.161, "electronic_polarisability_Å3_per_formula_unit": 19.4, "static_permittivity_tensor": [[14.8, 0, -0.6], [0, 14.8, 0], [-0.6, 0, 12.5]], "electronic_permittivity_tensor": [[5.41, 0, 0.04], [0, 5.62, 0], [0.04, 0, 5.37]], "born_charges_e": [{"site": "Y1", "mean": 3.84, "tensor": [[4.54, 0, 0.62], [0, 4.06, 0], [0.56, 0, 2.9]]}, {"site": "Y2", "mean": 3.51, "tensor": [[3.09, 0, -0.45], [0, 3.6, 0], [-0.47, 0, 3.83]]}, {"site": "Y3", "mean": 3.6, "tensor": [[3.49, 0, -0.09], [0, 3.7, 0], [-0.01, 0, 3.63]]}, {"site": "O", "mean": -2.76, "tensor": [[-2.84, 0, 0.15], [0, -2.9, 0], [0.16, 0, -2.53]]}, {"site": "N", "mean": -3.41, "tensor": [[-4.11, 0, 0.29], [0, -3.24, 0], [0.37, 0, -2.87]]}, {"site": "S1", "mean": -2.34, "tensor": [[-2.37, 0, -0.19], [0, -2.38, 0], [-0.38, 0, -2.27]]}, {"site": "S2", "mean": -2.44, "tensor": [[-1.79, 0, -0.31], [0, -2.85, 0], [-0.24, 0, -2.69]]}], "infrared_active_frequencies_cm-1": [112, 117, 147, 160, 177, 194, 223, 226, 231, 247, 261, 296, 378, 383, 443, 452, 490, 627], "permittivity_that_each_adds": [1.11, 0.14, 0.1, 0.0, 0.34, 0.15, 1.12, 0.4, 0.64, 0.15, 1.61, 0.43, 0.03, 1.14, 0.02, 0.59, 0.36, 0.25], "other_optical_frequencies_cm-1": [85, 92, 107, 113, 123, 153, 161, 181, 226, 233, 238, 245, 249, 263, 286, 354, 400, 436, 445, 545, 626], "highest_polar_longitudinal_frequency_cm-1": 691}, "ground_state": {"method": "r²SCAN", "program": "dft", "energy_above_hull_meV_per_atom": 7, "magnetic_order": "none"}, "notes_on_the_results": {"notes": ["The k-mesh may be coarse for the vibrations. It wasn't refined further, since a small error in their forces would change the static permittivity by under 4%.", "Of the 8.58 that the ions add to the mean permittivity, 1.61 comes from the vibration at 261 cm⁻¹ (kinetic energy 65% S and 29% Y), 1.14 from that at 383 cm⁻¹ (51% O, 38% N and 10% Y) and 1.12 from that at 223 cm⁻¹ (78% S and 22% Y). The lowest vibration that adds 0.1 or more is at 112 cm⁻¹ (83% S and 15% Y), and adds 1.11. The polar vibrations' mean frequency, weighted by what each adds and taken over inverse squares, is 205 cm⁻¹.", "The lowest optical vibration's kinetic energy is 81% Y and 12% S, and the highest one's 87% N.", "The structure's symmetry forbids piezoelectricity."]}, "run_times": {"this_property": ["r²SCAN DFPT Γ-point phonons, permittivity and Born charges with their ground state (14 atoms, 60 k-points, further k-points of its own for the field's response): 60 s on 16 vCPUs (AMD EPYC)."]}}